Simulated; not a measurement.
{"formula": "LiZn(CO3)(OH)", "space_group": "Pmn2_1", "property": "surface energy and band edges", "of": {"face": "(0 0 1)", "terminations": ["half a plane of H, with 2 O at 1.67 Å beneath it as cut", "half a plane of H, with Li at 0.28 Å beneath it as cut"]}, "method": {"name": "r²SCAN on a slab", "program": "dft"}, "notes": ["The cut leaves half of one plane on each side, and a face that ends in a whole plane can have very different values.", "The cut breaks 5.7 Li–O (1.90 Å) and 2.9 H–O (0.98 Å) bonds per nm², besides 2.9 H···O (1.79 Å) hydrogen bonds, for the two new faces together.", "The slab's two sides differ, so its energy and stress are their means, and any pair of numbers is in the order of the terminations.", "The slab is bare and stoichiometric. A learned potential (PET-OMat) chose its cut.", "The remaining notes are on the crystal's structure and ground state.", "The gap in r²SCAN is typically 20 to 30% too narrow, by our tests."], "caution": "Some of these results are doubtful; see the notes after them.", "values": {"mean_surface_energy_J_per_m2": null, "ionisation_energy_eV": null, "electron_affinity_eV": null}, "structure": {"cell": {"a": 3.305, "b": 5.292, "c": 9.531}, "sites": [["Li", "2a", 0, 0.1668, 0], ["Zn", "2a", 0, 0.4295, 0.338], ["H", "2a", 0, 0.6283, 0.029], ["C", "2a", 0, 0.9413, 0.2715], ["O", "2a", 0, 0.1485, 0.1996], ["O", "2a", 0, 0.5258, 0.9436], ["O", "2a", 0, 0.728, 0.2079], ["O", "2a", 0, 0.9549, 0.4061]], "relaxed_in": "r²SCAN", "starting_structure": "a calculated one from the Open Quantum Materials Database", "slab": {"atoms": 96, "thickness_A": 28.6, "surface_cell": {"a": 6.24, "b": 6.24, "gamma": 64.0}}}, "ground_state": {"method": "r²SCAN", "program": "dft", "energy_above_hull_meV_per_atom": 0, "magnetic_order": "none"}, "notes_on_the_results": {"notes": ["As cut, the slab has an electric field inside, from a polar cut or from charge that passes between its sides, and it wasn't relaxed. Another termination of this face needn't have one. Such a field tilts a slab's levels, and makes its energy depend on its thickness. So its figures are unreliable, and none is given as a value."], "on_the_method": {"known_error": "None applies, since it gives no value."}}, "run_times": {"this_property": ["The learned potential PET-OMat, first guess at the structure, which DFT may not use (16 atoms): 8 s on 4 vCPUs (AMD EPYC).", "The learned potential PET-OMat, screening and relaxations of candidate slabs, 4 runs (at most 128 atoms): from 2.2 min (1 face) to 13 min (13 faces) on 16 vCPUs, summing to 23 min.", "r²SCAN relaxation in a fixed cell, 4 runs (cell with vacuum): from 15 s (32 atoms, 10 k-points, 6 steps) to 46 s (96 atoms, 8 k-points, 8 steps) on 16 vCPUs (AMD EPYC), summing to 1.8 min.", "r²SCAN single point, 10 runs: from 12 s (64 atoms, 6 k-points, cell with vacuum) to 2.6 min (96 atoms, 81 k-points, cell with vacuum) on 16 vCPUs (AMD EPYC), summing to 8.3 min.", "r²SCAN single point, 6 runs: from 10 s (16 atoms, 105 k-points) to 27 s (32 atoms, 21 k-points, cell with vacuum) on 4 vCPUs (AMD EPYC), summing to 1.8 min.", "r²SCAN single point with band energies, 2 runs (cell with vacuum): 27 s (48 atoms, 21 k-points, bands at 23 k-points) and 63 s (96 atoms, 12 k-points, bands at 18 k-points) on 16 vCPUs (AMD EPYC).", "r²SCAN single point with band energies, 2 runs (16 atoms, bands at 1 k-point): 8 s (30 k-points) and 11 s (48 k-points) on 4 vCPUs (AMD EPYC).", "HSE06 single point with band energies (16 atoms, 30 k-points, bands at 3 k-points): 11 s on 16 vCPUs (AMD EPYC).", "HSE06 single point, 2 runs (cell with vacuum): 36 s (32 atoms, 8 k-points) and 71 s (64 atoms, 6 k-points) on 16 vCPUs (AMD EPYC).", "Together these used 9.9 vCPU-hours.", "These runs were for 4 cuts of its faces together."]}}